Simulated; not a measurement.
{"material": "amorphous Ba₀.₈Zr₀.₂O₁.₂ on monolayer WSe₂", "family": "amorphous insulators on monolayer channels", "design": {"channel": "WSe2", "host": "Ba", "guest": "Zr", "share": 0.2, "nitrogen": 0}, "what": "one cell of amorphous Ba₀.₈Zr₀.₂O₁.₂", "formula": "Ba32Zr8O48", "method": "Quenched from the melt with the learned potential PET-MAD, which also gave the vibrations, and relaxed with its cell in r²SCAN (our DFT code). The gap with vibrations is from one snapshot, so its difference from the gap at rest is noisy. A gap is at Γ. It passes over one filled level for every 20 anions, and up to as many empty ones that are spread over fewer than ten atoms. Our DFT code is version 0.2.0, and VASP is version 6.6.1, in our patched build r10. PET-MAD gives forces in two ways, as the gradient of its energy and by a quicker direct prediction, which needn't agree with it. This cell was quenched with the gradient, and the glasses in the method's own check against measurements with the direct forces. The optical permittivity is from r²SCAN in VASP.", "check_against_measurements": {"summary": "This method failed its check, against 20 barriers for holes by photoemission on MoS₂ and WS₂ of one or more layers. A change of insulator was 1.31 eV off (root mean square), where 0.5 was allowed and predicting no change gives 1.28. The values were 1.0 eV off, and the worst, one each of TiO₂ and ZnO, 2.5 eV. Three changes of channel on silica were 0.95 eV off, against 0.57. Six conduction edges by internal photoemission were from 0.4 eV too low to 1.4 eV too high. These figures are from before hydrogen was tethered to the anions in the melt. The channel's gap, which the barrier for electrons subtracts, is unchecked, as are the density, the permittivity and the bonds.", "properties": {}}, "caveats": ["By our own rule, a cell is partly crystallised if its cations' strongest Bragg peak is over half a perfect crystal's. Glassy ones have 0.15 to 0.4 of it, and some lie between.", "The hybrid's gaps of these glasses can miss those of real films by about 2 eV either way. Silica's is 9.9 eV against a measured 8.9 (Afanas'ev and Stesmans, 2000)."], "quench_ps": 13.8, "partly_crystallised": false, "density_g_cm3": 5.05, "optical_permittivity_zz": 3.51, "gap_ev": {"r2scan": 2.653, "hse06": 3.528, "dielectric_dependent_pbe0": 4.531, "dielectric_dependent_pbe0_with_vibrations": 4.46}, "cations": {"Ba": {"anions_around": 5.156, "median_bond_angstrom": 2.672}, "Zr": {"anions_around": 5.125, "median_bond_angstrom": 2.049}}, "largest_force_left_ev_angstrom": 0.197, "structure_from_learned_potential": {"lattice_angstrom": [[12.682, 0.0, 0.0], [0.0, 12.682, 0.0], [0.0, 0.0, 12.682]], "sites_fractional": [["O", 0.8571, 0.3953, 0.4365], ["O", 0.9439, 0.0751, 0.9928], ["Ba", 0.8068, 0.1254, 0.848], ["O", 0.1953, 0.093, 0.0174], ["O", 0.9879, 0.5167, 0.9167], ["Zr", 0.5067, 0.0515, 0.3515], ["Ba", 0.6257, 0.406, 0.046], ["Ba", 0.1374, 0.9628, 0.4307], ["O", 0.5241, 0.5829, 0.133], ["O", 0.5932, 0.9643, 0.4488], ["Ba", 0.7243, 0.8505, 0.7019], ["O", 0.7095, 0.2297, 0.987], ["Ba", 0.8774, 0.3748, 0.9855], ["Ba", 0.5658, 0.2122, 0.6383], ["Zr", 0.9912, 0.7864, 0.2647], ["Ba", 0.6716, 0.7073, 0.0075], ["O", 0.7239, 0.6587, 0.6677], ["O", 0.0523, 0.7571, 0.8797], ["O", 0.9082, 0.2905, 0.8164], ["Ba", 0.0669, 0.4177, 0.7649], ["O", 0.1277, 0.2754, 0.6122], ["O", 0.9283, 0.6682, 0.3911], ["O", 0.2214, 0.2019, 0.2425], ["O", 0.8659, 0.7951, 0.174], ["Zr", 0.9846, 0.7432, 0.5273], ["O", 0.0733, 0.6636, 0.2076], ["Ba", 0.1046, 0.887, 0.7356], ["Ba", 0.2664, 0.006, 0.1716], ["Ba", 0.663, 0.0874, 0.1199], ["Ba", 0.9451, 0.8746, 0.9968], ["O", 0.6372, 0.6838, 0.3669], ["O", 0.5465, 0.18, 0.2502], ["O", 0.7553, 0.1511, 0.6362], ["Ba", 0.6918, 0.3043, 0.3599], ["O", 0.9587, 0.8711, 0.4021], ["O", 0.3387, 0.1833, 0.7122], ["O", 0.9167, 0.8471, 0.6251], ["Ba", 0.1202, 0.6163, 0.9949], ["O", 0.9998, 0.6159, 0.6255], ["Ba", 0.3926, 0.0076, 0.6088], ["Ba", 0.6103, 0.5237, 0.7687], ["O", 0.2404, 0.5145, 0.8401], ["O", 0.1355, 0.7795, 0.5304], ["Ba", 0.9669, 0.0913, 0.2141], ["Ba", 0.7135, 0.8678, 0.302], ["O", 0.5156, 0.697, 0.8685], ["O", 0.7298, 0.5365, 0.9338], ["O", 0.7862, 0.0672, 0.2793], ["O", 0.4221, 0.6119, 0.3571], ["O", 0.2696, 0.4119, 0.1099], ["O", 0.5385, 0.4276, 0.3564], ["O", 0.045, 0.2688, 0.0578], ["Ba", 0.8889, 0.6527, 0.8044], ["Zr", 0.1781, 0.1646, 0.707], ["O", 0.0852, 0.9104, 0.2175], ["Ba", 0.4348, 0.4667, 0.5156], ["Ba", 0.039, 0.3219, 0.4344], ["Zr", 0.0764, 0.1499, 0.9422], ["Ba", 0.3328, 0.3241, 0.8846], ["O", 0.0731, 0.4074, 0.2519], ["O", 0.7816, 0.8297, 0.8933], ["Zr", 0.1546, 0.3173, 0.1578], ["O", 0.1992, 0.0391, 0.6074], ["Zr", 0.4442, 0.7536, 0.7405], ["O", 0.154, 0.2578, 0.844], ["O", 0.0767, 0.0711, 0.7988], ["Ba", 0.9036, 0.525, 0.2567], ["O", 0.6348, 0.3886, 0.6054], ["Ba", 0.2084, 0.6358, 0.6786], ["O", 0.4242, 0.6417, 0.6326], ["Ba", 0.41, 0.3231, 0.249], ["O", 0.5436, 0.9542, 0.2276], ["O", 0.4747, 0.1776, 0.4679], ["O", 0.5187, 0.8649, 0.6656], ["O", 0.2857, 0.3944, 0.404], ["Ba", 0.3901, 0.5821, 0.9796], ["Ba", 0.2308, 0.5586, 0.2984], ["Ba", 0.8288, 0.3274, 0.6343], ["Ba", 0.8514, 0.036, 0.4866], ["O", 0.4885, 0.436, 0.912], ["Ba", 0.7607, 0.5741, 0.4978], ["O", 0.299, 0.8024, 0.7528], ["O", 0.7064, 0.4825, 0.2373], ["O", 0.3535, 0.0054, 0.3789], ["Zr", 0.5679, 0.5665, 0.2817], ["Ba", 0.2748, 0.2036, 0.4547], ["O", 0.0101, 0.1284, 0.4103], ["Ba", 0.4794, 0.7744, 0.4559]]}, "structure_after_r2scan": {"lattice_angstrom": [[12.837, 0.804, -0.212], [0.804, 12.07, 0.152], [-0.212, 0.152, 12.562]], "sites_fractional": [["O", 0.8373, 0.4603, 0.3473], ["O", 0.9836, 0.0556, 0.983], ["Ba", 0.7974, 0.0868, 0.8831], ["O", 0.2289, 0.1697, 0.0572], ["O", 0.9745, 0.5217, 0.8715], ["Zr", 0.5215, 0.0779, 0.3961], ["Ba", 0.6394, 0.3588, 0.0643], ["Ba", 0.1106, 0.0556, 0.4384], ["O", 0.509, 0.6329, 0.0893], ["O", 0.5666, 0.0432, 0.5512], ["Ba", 0.7005, 0.8858, 0.6718], ["O", 0.7504, 0.1604, 0.0795], ["Ba", 0.8948, 0.3662, 0.9463], ["Ba", 0.6041, 0.2153, 0.6348], ["Zr", 0.0237, 0.8265, 0.286], ["Ba", 0.658, 0.7043, 0.9816], ["O", 0.6786, 0.6531, 0.7188], ["O", 0.0524, 0.7574, 0.8885], ["O", 0.7755, 0.2875, 0.8089], ["Ba", 0.0761, 0.4502, 0.7176], ["O", 0.096, 0.2573, 0.5996], ["O", 0.0301, 0.6626, 0.3696], ["O", 0.2042, 0.2306, 0.2921], ["O", 0.8822, 0.8978, 0.239], ["Zr", 0.986, 0.7061, 0.5185], ["O", 0.0555, 0.7221, 0.1606], ["Ba", 0.1671, 0.8459, 0.7578], ["Ba", 0.3077, 0.0368, 0.2208], ["Ba", 0.6377, 0.0271, 0.1609], ["Ba", 0.9451, 0.8575, 0.0194], ["O", 0.5976, 0.6537, 0.396], ["O", 0.4745, 0.1382, 0.2251], ["O", 0.7854, 0.0839, 0.6579], ["Ba", 0.7297, 0.2976, 0.3612], ["O", 0.0128, 0.8688, 0.4486], ["O", 0.3132, 0.1954, 0.7086], ["O", 0.8359, 0.7756, 0.5433], ["Ba", 0.1141, 0.5801, 0.9878], ["O", 0.9521, 0.5458, 0.5608], ["Ba", 0.3918, 0.9794, 0.6304], ["Ba", 0.6401, 0.4578, 0.7975], ["O", 0.2389, 0.493, 0.8275], ["O", 0.0859, 0.6982, 0.6412], ["Ba", 0.9252, 0.1157, 0.1878], ["Ba", 0.7079, 0.8077, 0.3493], ["O", 0.4988, 0.7007, 0.8535], ["O", 0.7364, 0.5013, 0.9858], ["O", 0.6778, 0.0774, 0.3474], ["O", 0.4093, 0.6206, 0.2985], ["O", 0.2594, 0.4059, 0.1013], ["O", 0.5847, 0.437, 0.2508], ["O", 0.0299, 0.2528, 0.0774], ["Ba", 0.8945, 0.6961, 0.78], ["Zr", 0.1715, 0.1534, 0.7168], ["O", 0.1137, 0.9471, 0.2595], ["Ba", 0.4895, 0.4741, 0.4598], ["Ba", 0.0129, 0.3888, 0.4133], ["Zr", 0.1055, 0.1377, 0.9603], ["Ba", 0.3263, 0.3052, 0.9048], ["O", 0.0647, 0.4417, 0.2141], ["O", 0.7806, 0.8629, 0.8817], ["Zr", 0.1532, 0.3095, 0.1561], ["O", 0.1799, 0.0196, 0.6285], ["Zr", 0.5124, 0.6961, 0.6971], ["O", 0.0771, 0.2485, 0.8349], ["O", 0.1864, 0.0432, 0.8527], ["Ba", 0.8827, 0.5762, 0.2016], ["O", 0.7042, 0.3567, 0.5523], ["Ba", 0.2793, 0.5799, 0.6388], ["O", 0.4864, 0.5451, 0.6473], ["Ba", 0.4168, 0.3343, 0.2385], ["O", 0.5302, 0.9204, 0.3198], ["O", 0.4903, 0.2503, 0.4337], ["O", 0.5384, 0.8196, 0.5966], ["O", 0.2862, 0.4641, 0.456], ["Ba", 0.3903, 0.5812, 0.9525], ["Ba", 0.2084, 0.5736, 0.2837], ["Ba", 0.8779, 0.2527, 0.6419], ["Ba", 0.8375, 0.0085, 0.4703], ["O", 0.494, 0.3903, 0.9259], ["Ba", 0.7496, 0.5636, 0.5296], ["O", 0.3485, 0.7632, 0.6638], ["O", 0.691, 0.6872, 0.196], ["O", 0.3634, 0.0454, 0.4294], ["Zr", 0.5602, 0.6051, 0.2373], ["Ba", 0.291, 0.2589, 0.4911], ["O", 0.9247, 0.1758, 0.4031], ["Ba", 0.4296, 0.7919, 0.4212]]}, "run_times": ["r²SCAN and HSE06 on the channel in our DFT code, 2 runs (3 to 12 atoms): 24 to 45 s each on 16 vCPUs (AMD EPYC, Intel Xeon).", "melt and quench of the film with PET-MAD, 16 runs (122 atoms): 1,256 to 3,727 s each on 4 vCPUs (AMD EPYC).", "relaxation of the sheet on the film with PET-MAD and D3, 16 runs (158 atoms): 261 to 761 s each on 4 vCPUs (AMD EPYC, Intel Xeon).", "r²SCAN+rVV10 relaxation of the stack in our DFT code, 16 runs (158 atoms): 106 to 368 s each on 16 vCPUs (AMD EPYC, Intel Xeon).", "melt, quench and vibrations of the glass with PET-MAD, on its energy's gradient, 6 runs (88 atoms): 2,381 to 2,729 s each on 4 vCPUs (AMD EPYC).", "r²SCAN relaxation of the glass in our DFT code, 6 runs (88 atoms): 186 to 476 s each on 16 vCPUs (AMD EPYC, Intel Xeon).", "levels of the glass in our DFT code, once with HSE06 and twice with dielectric-dependent PBE0, 6 runs (88 atoms): 244 to 349 s each on 16 vCPUs (AMD EPYC)."]}